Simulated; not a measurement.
{"formula": "BaPd2Si2", "space_group": "Cmcm", "property": "Bader charges", "method": {"name": "r²SCAN, with Bader's analysis of the density", "program": "our DFT code", "known_error": "In our tests on over 100 crystals, our DFT code's and VASP's mean charges of an element differed by 0.01 e in the median, and by about 0.3 e at most, in perchlorates, where our DFT code's match a calculation with all the electrons."}, "notes": ["A Bader charge is not an oxidation state: in a salt it's usually smaller, and in an alloy it also counts how the atoms share the space.", "Our own script averages the atoms' charges, and gives any maximum of the density on a bond between two like atoms of a non-metal or metalloid to those atoms.", "Electrons between the atoms, as in an electride, count as an atom's unless the density has a maximum there."], "caution": "The crystal's structure or ground state is in some doubt; see the notes after the results.", "values": {"mean_charges_e": {"Ba": 1.34, "Pd": -0.83, "Si": 0.16}, "mean_basin_volumes_Å3": {"Ba": 28.5, "Pd": 21.5, "Si": 20.8}}, "structure": {"cell": {"a": 6.993, "b": 5.623, "c": 11.488}, "sites": [["Ba", "4c", 0, 0.2072, 0.25], ["Pd", "8e", 0.2028, 0, 0], ["Si", "8f", 0, 0.3163, 0.5676]], "relaxed_in": "r²SCAN", "starting_structure": "a calculated one, made by putting other elements into a structure from the Materials Project or the Crystallography Open Database and relaxing it with the learned potential PET-OMat"}, "ground_state": {"method": "r²SCAN", "program": "our DFT code", "energy_above_hull_meV_per_atom": 22, "magnetic_order": "none"}, "notes_on_the_results": {"notes": ["The remaining notes are on the crystal's structure and ground state.", "The crystal lies 22 meV per atom above another structure of this formula, one built by analogy with a form of BaPt₂Si₂, in space group C2/c."]}, "run_times": {"this_property": ["Our DFT code, r²SCAN single point with Bader charges (10 atoms, 432 k-points): 33 s on 4 vCPUs (AMD EPYC)."]}}